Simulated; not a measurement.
{"formula": "Na4CrIr3S8", "space_group": "R-3m", "property": "Mössbauer parameters", "of": {"nucleus": "193Ir"}, "method": {"name": "r²SCAN", "program": "dft", "known_error": "These runs use the DFT code's usual PAW data, as the ground state did."}, "notes": ["The hyperfine field rests on the calculated magnetic order, leaves out its orbital and dipolar parts, which can be as large, and isn't given as a value. It has hardly been tested at this nucleus, and may be several times off.", "Spin–orbit coupling is left out, which can move the gradients at and beside Ir. In our tests it moved some heavy elements' by next to nothing, and Bi's in Bi₂Se₃ by over half.", "The gradients are those of the magnetic state, whose order, uneven filling of the orbitals or slight distortion can give a site a gradient or an asymmetry that the structure's symmetry forbids.", "Where the asymmetry is near 1, the signs and Vzz's axis say little.", "The remaining notes are on the crystal's structure and ground state.", "A non-collinear magnetic order, of which none was calculated, may be lower.", "r²SCAN can choose the wrong magnetic order, or give one to a crystal that really has none."], "caution": "The crystal's structure or ground state is in some doubt; see the notes after the results.", "values": {"sites": {"Ir": {"isomer_shift_mm_per_s": -0.94, "quadrupole_splitting_mm_per_s": 1.49, "Vzz_1e21_V_per_m2": 8.48, "asymmetry": 0.95, "Vzz_axis": "at 53° to its shortest bond (to S)", "contact_hyperfine_field_T": null}}}, "structure": {"cell": {"a": 7.235, "c": 18.867}, "sites": [["Na", "3a", 0, 0, 0], ["Na", "9e", 0.5, 0, 0], ["Cr", "3b", 0, 0, 0.5], ["Ir", "9d", 0.5, 0, 0.5], ["S", "6c", 0, 0, 0.2287], ["S", "18h", 0.1647, 0.8353, 0.1018]], "relaxed_in": "r²SCAN", "starting_structure": "a calculated one from the Alexandria database"}, "ground_state": {"method": "r²SCAN", "program": "dft", "energy_above_hull_meV_per_atom": 28, "magnetic_order": "antiferromagnetic"}, "notes_on_the_results": {"notes": ["The parameters are for atoms at rest. Velocities are for the γ ray of 73 keV. The splitting has the sign of eQVzz, for the ground level's tabulated quadrupole moment Q of +751 mb (Stone, IAEA, INDC(NDS)-0833, 2021).", "At Ir the calculation gives a contact hyperfine field of size 0.0 to 24.3 T.", "By Löwdin's projections in the DFT code, Ir's d orbitals hold 7.85 electrons, and dxy + dx²−y² − (dxz + dyz)/2 − dz² is −0.07, with z along the axis of Vzz. These counts move charge from anions to cations, so they compare only between sites with like neighbours, and to about 0.03 electron. A positive imbalance makes Vzz more positive, but uneven p orbitals, which aren't counted, often outweigh it.", "The isomer shift is against Ir metal, from the density at the nucleus by a straight line that is fitted to the measured shifts of 7 sites. So few sites make the known error itself unsure, and five of them are complex ions, which we calculated in salts of our own choice.", "The remaining notes are on the crystal's structure and ground state.", "Without a U, the gap in r²SCAN of a compound with moments on an open d shell can be several times too narrow."]}, "run_times": {"this_property": ["r²SCAN single point with electric field gradients (32 atoms, 100 k-points, spin-polarised): 2.1 min on 16 vCPUs (Intel Xeon).", "r²SCAN single point (32 atoms, 100 k-points, spin-polarised): 28 s on 16 vCPUs (AMD EPYC).", "Together these used 42 vCPU-minutes."]}}